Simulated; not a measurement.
{"material": "Si₀.₁₂₅Ge₀.₈₇₅/Si₀.₂₅Ge₀.₇₅ on Si₀.₂₅Ge₀.₇₅(001)", "family": "junctions of silicon, germanium and tin", "design": {"substrate": "Si0.25Ge0.75", "face": "001", "first": "Si0.125Ge0.875", "second": "Si0.25Ge0.75"}, "junction": "Si₀.₁₂₅Ge₀.₈₇₅/Si₀.₂₅Ge₀.₇₅ on Si₀.₂₅Ge₀.₇₅(001)", "substrate": "Si0.25Ge0.75", "face": "001", "method": "VASP. Each layer is strained to the substrate's lattice and relaxed in r²SCAN+rVV10. Its band edges are HSE06's, plus the shift that spin–orbit coupling gives the valence edge in r²SCAN. A superlattice of the two, relaxed in r²SCAN, lines them up. An alloy's conduction edge is the centre of its lowest unfolded valley. Its valence edge comes from the centre of its cell's three top levels, split again by the standard three-band formula, with its parents' calculated splitting under this strain and the cell's own strength of spin–orbit coupling.", "check_against_measurements": {"summary": "Against 19 measured junctions on (001), the barrier for holes missed by 0.10 eV on average, which passed narrowly. Most were measured by only one laboratory each, 17 have pure silicon as one side, and only three differ in tin, by up to 10%. The four barriers for electrons all join silicon to alloys with at most 35% germanium, so those in germanium-rich or tin alloys are unchecked, as are junctions of germanium with its tin alloys, the (110) face and the gaps.", "properties": {"barrier for holes": {"bar": "met", "least_change_taken_as_resolved": "0.2 eV"}, "barrier for electrons": {"bar": "missed, with only four measured junctions against the six needed, though those were 0.05 eV off on average", "least_change_taken_as_resolved": "0.2 eV"}}}, "limits": "The atoms are at rest and the interfaces abrupt. Each layer is taken as coherent and uniform, whether or not it could be grown so. This method's gaps are mostly too small, by up to about 0.3 eV in cubic III–V compounds, 0.5 in cubic II–VI ones and 0.9 in ZnO, so it can close a narrow gap that is really open. Against the centre of the top levels in cells of 256 atoms, in r²SCAN without spin–orbit coupling, an alloy's valence edge was mostly within 0.04 eV, but up to 0.12 too low in alloys of very unlike anions, whose highest, partly localised level lay up to 0.18 above it. The small cell also mixes the valleys, so the conduction edge can lie 0.3 eV above the cell's lowest level, and is then uncertain by about 0.1.", "definition": "A barrier is the step in energy that a carrier meets in passing from the first layer into the second, as the mean of the superlattice's two interfaces. For electrons it is the second layer's conduction edge less the first's, and for holes the first layer's valence edge less the second's.", "barriers_eV": {"HSE06": {"electrons": -0.058, "holes": 0.117}, "HSE06 with spin–orbit coupling": {"electrons": -0.058, "holes": 0.126}}, "alignment_as_calculated": "of type II, with electrons in the second layer and holes in the first, whose edges lie 0.80 eV apart, though its smaller barrier is near enough to zero for the method's error to change the type", "first_layer": {"material": "Si0.125Ge0.875", "cell": "one special quasirandom structure of 32 atoms", "unstrained_a_by_Vegards_law_A": 5.623, "mean_strain_in_plane_percent": -0.48, "strain_along_growth_axis_percent": 0.26, "mean_tensile_stress_in_plane_GPa": -0.6, "mean_bond_lengths_A": {"Ge–Ge": 2.439, "Si–Ge": 2.401, "Si–Si": 2.364}, "band_gap_eV": {"HSE06": 0.943, "HSE06 with spin–orbit coupling": 0.856}, "HSE06_valleys_above_conduction_edge_eV": {"L": [0.02, 0.0, 0.01, 0.01], "Δ": [0.04, 0.04, 0.1], "X": [0.21, 0.17, 0.2], "Γ": [0.38]}, "splitting_of_top_two_valence_bands_from_its_parents_under_this_strain_eV": 0.044, "small_cells_own_highest_level_above_the_valence_edge_eV": -0.002, "structure_before_relaxing": {"cell_A": [[7.914, 0.0, 0.0], [0.0, 7.914, 0.0], [0.0, 0.0, 11.297]], "symbols": ["Si", "Si", "Ge", "Ge", "Ge", "Ge", "Ge", "Ge", "Ge", "Ge", "Ge", "Ge", "Ge", "Ge", "Ge", "Ge", "Ge", "Ge", "Ge", "Si", "Ge", "Ge", "Ge", "Si", "Ge", "Ge", "Ge", "Ge", "Ge", "Ge", "Ge", "Ge"], "positions_A": [[0.0, 0.0, 0.706], [1.978, 0.0, 2.118], [1.978, 1.978, 3.53], [0.0, 1.978, 4.942], [0.0, 0.0, 6.355], [1.978, 0.0, 7.767], [1.978, 1.978, 9.179], [0.0, 1.978, 10.591], [0.0, 3.957, 0.706], [1.978, 3.957, 2.118], [1.978, 5.935, 3.53], [0.0, 5.935, 4.942], [0.0, 3.957, 6.355], [1.978, 3.957, 7.767], [1.978, 5.935, 9.179], [0.0, 5.935, 10.591], [3.957, 0.0, 0.706], [5.935, 0.0, 2.118], [5.935, 1.978, 3.53], [3.957, 1.978, 4.942], [3.957, 0.0, 6.355], [5.935, 0.0, 7.767], [5.935, 1.978, 9.179], [3.957, 1.978, 10.591], [3.957, 3.957, 0.706], [5.935, 3.957, 2.118], [5.935, 5.935, 3.53], [3.957, 5.935, 4.942], [3.957, 3.957, 6.355], [5.935, 3.957, 7.767], [5.935, 5.935, 9.179], [3.957, 5.935, 10.591]]}, "structure_after_relaxing": {"cell_A": [[7.914, 0.0, 0.0], [0.0, 7.914, 0.0], [0.0, 0.0, 11.275]], "symbols": ["Si", "Si", "Ge", "Ge", "Ge", "Ge", "Ge", "Ge", "Ge", "Ge", "Ge", "Ge", "Ge", "Ge", "Ge", "Ge", "Ge", "Ge", "Ge", "Si", "Ge", "Ge", "Ge", "Si", "Ge", "Ge", "Ge", "Ge", "Ge", "Ge", "Ge", "Ge"], "positions_A": [[0.026, 0.005, 0.732], [1.961, 0.008, 2.092], [2.002, 1.946, 3.516], [0.004, 1.975, 4.925], [-0.0, 0.006, 6.349], [1.987, 0.01, 7.753], [2.003, 1.975, 9.192], [0.005, 1.947, 10.6], [-0.0, 3.952, 0.712], [1.987, 3.948, 2.114], [1.978, 5.966, 3.487], [0.005, 5.939, 4.927], [0.005, 3.951, 6.343], [1.983, 3.948, 7.758], [1.979, 5.939, 9.161], [0.005, 5.966, 10.6], [3.93, 0.027, 0.705], [5.955, 0.008, 2.092], [5.911, 1.973, 3.54], [3.952, 1.97, 4.919], [3.956, 0.029, 6.319], [5.926, 0.009, 7.752], [5.912, 1.97, 9.197], [3.954, 1.973, 10.578], [3.956, 3.93, 0.681], [5.926, 3.949, 2.115], [5.934, 5.941, 3.512], [3.951, 5.945, 4.92], [3.952, 3.93, 6.312], [5.931, 3.948, 7.758], [5.936, 5.944, 9.167], [3.954, 5.941, 10.576]]}}, "second_layer": {"material": "Si0.25Ge0.75", "cell": "one special quasirandom structure of 32 atoms", "unstrained_a_by_Vegards_law_A": 5.596, "mean_strain_in_plane_percent": 0.0, "strain_along_growth_axis_percent": -0.19, "mean_tensile_stress_in_plane_GPa": 0.2, "mean_bond_lengths_A": {"Ge–Ge": 2.441, "Si–Ge": 2.403, "Si–Si": 2.367}, "band_gap_eV": {"HSE06": 1.003, "HSE06 with spin–orbit coupling": 0.925}, "HSE06_valleys_above_conduction_edge_eV": {"Δ": [0.05, 0.04, 0.0], "X": [0.18, 0.15, 0.09], "L": [0.11, 0.12, 0.1, 0.13], "Γ": [0.69]}, "splitting_of_top_two_valence_bands_from_its_parents_under_this_strain_eV": 0.0, "small_cells_own_highest_level_above_the_valence_edge_eV": 0.003, "structure_before_relaxing": {"cell_A": [[7.914, 0.0, 0.0], [0.0, 7.914, 0.0], [0.0, 0.0, 11.192]], "symbols": ["Ge", "Ge", "Ge", "Ge", "Si", "Ge", "Ge", "Ge", "Ge", "Ge", "Ge", "Ge", "Si", "Si", "Ge", "Ge", "Ge", "Ge", "Ge", "Si", "Ge", "Ge", "Ge", "Ge", "Ge", "Ge", "Si", "Ge", "Si", "Ge", "Si", "Si"], "positions_A": [[0.0, 0.0, 0.7], [1.978, 0.0, 2.098], [1.978, 1.978, 3.498], [0.0, 1.978, 4.896], [0.0, 0.0, 6.296], [1.978, 0.0, 7.694], [1.978, 1.978, 9.094], [0.0, 1.978, 10.492], [0.0, 3.957, 0.7], [1.978, 3.957, 2.098], [1.978, 5.935, 3.498], [0.0, 5.935, 4.896], [0.0, 3.957, 6.296], [1.978, 3.957, 7.694], [1.978, 5.935, 9.094], [0.0, 5.935, 10.492], [3.957, 0.0, 0.7], [5.935, 0.0, 2.098], [5.935, 1.978, 3.498], [3.957, 1.978, 4.896], [3.957, 0.0, 6.296], [5.935, 0.0, 7.694], [5.935, 1.978, 9.094], [3.957, 1.978, 10.492], [3.957, 3.957, 0.7], [5.935, 3.957, 2.098], [5.935, 5.935, 3.498], [3.957, 5.935, 4.896], [3.957, 3.957, 6.296], [5.935, 3.957, 7.694], [5.935, 5.935, 9.094], [3.957, 5.935, 10.492]]}, "structure_after_relaxing": {"cell_A": [[7.914, 0.0, 0.0], [0.0, 7.914, 0.0], [0.0, 0.0, 11.171]], "symbols": ["Ge", "Ge", "Ge", "Ge", "Si", "Ge", "Ge", "Ge", "Ge", "Ge", "Ge", "Ge", "Si", "Si", "Ge", "Ge", "Ge", "Ge", "Ge", "Si", "Ge", "Ge", "Ge", "Ge", "Ge", "Ge", "Si", "Ge", "Si", "Ge", "Si", "Si"], "positions_A": [[-0.004, -0.005, 0.7], [1.989, -0.004, 2.1], [2.006, 1.983, 3.525], [-0.0, 1.983, 4.945], [-0.008, -0.012, 6.29], [1.959, -0.006, 7.651], [1.974, 2.008, 9.035], [-0.0, 1.987, 10.468], [-0.008, 3.963, 0.706], [1.984, 3.962, 2.094], [1.974, 5.932, 3.51], [-0.024, 5.93, 4.917], [0.017, 3.968, 6.311], [1.984, 3.962, 7.631], [2.005, 5.904, 9.051], [-0.023, 5.928, 10.438], [3.963, -0.035, 0.668], [5.927, -0.027, 2.13], [5.909, 1.987, 3.533], [3.957, 2.009, 4.921], [3.965, 0.02, 6.262], [5.955, -0.028, 7.68], [5.94, 1.983, 9.057], [3.958, 1.982, 10.46], [3.967, 3.992, 0.674], [5.931, 3.985, 2.125], [5.938, 5.928, 3.517], [3.979, 5.905, 4.894], [3.938, 3.94, 6.284], [5.928, 3.983, 7.657], [5.91, 5.93, 9.072], [3.979, 5.932, 10.431]]}}, "superlattice_before_relaxing": {"cell_A": [[7.914, 0.0, 0.0], [0.0, 7.914, 0.0], [0.0, 0.0, 33.67]], "symbols": ["Si", "Si", "Ge", "Ge", "Ge", "Ge", "Ge", "Ge", "Ge", "Ge", "Ge", "Ge", "Ge", "Ge", "Ge", "Ge", "Ge", "Ge", "Ge", "Si", "Ge", "Ge", "Ge", "Si", "Ge", "Ge", "Ge", "Ge", "Ge", "Ge", "Ge", "Ge", "Si", "Si", "Ge", "Ge", "Ge", "Ge", "Ge", "Ge", "Ge", "Ge", "Ge", "Si", "Ge", "Ge", "Ge", "Ge", "Ge", "Ge", "Ge", "Ge", "Si", "Ge", "Ge", "Ge", "Ge", "Ge", "Ge", "Ge", "Si", "Si", "Ge", "Ge", "Ge", "Ge", "Ge", "Si", "Ge", "Ge", "Ge", "Ge", "Ge", "Ge", "Si", "Ge", "Si", "Ge", "Si", "Si", "Ge", "Ge", "Ge", "Ge", "Ge", "Ge", "Ge", "Ge", "Ge", "Ge", "Ge", "Si", "Ge", "Ge", "Si", "Ge"], "positions_A": [[0.026, 0.005, 0.732], [1.961, 0.008, 2.092], [2.002, 1.946, 3.516], [0.004, 1.975, 4.925], [7.914, 0.006, 6.349], [1.987, 0.01, 7.753], [2.003, 1.975, 9.192], [0.005, 1.947, 10.6], [7.914, 3.952, 0.712], [1.987, 3.948, 2.114], [1.978, 5.966, 3.487], [0.005, 5.939, 4.927], [0.005, 3.951, 6.343], [1.983, 3.948, 7.758], [1.979, 5.939, 9.161], [0.005, 5.966, 10.6], [3.93, 0.027, 0.705], [5.955, 0.008, 2.092], [5.911, 1.973, 3.54], [3.952, 1.97, 4.919], [3.956, 0.029, 6.319], [5.926, 0.009, 7.752], [5.912, 1.97, 9.197], [3.954, 1.973, 10.578], [3.956, 3.93, 0.681], [5.926, 3.949, 2.115], [5.934, 5.941, 3.512], [3.951, 5.945, 4.92], [3.952, 3.93, 6.312], [5.931, 3.948, 7.758], [5.936, 5.944, 9.167], [3.954, 5.941, 10.576], [0.026, 0.005, 12.008], [1.961, 0.008, 13.367], [2.002, 1.946, 14.791], [0.004, 1.975, 16.201], [7.914, 3.952, 11.987], [1.987, 3.948, 13.39], [1.978, 5.966, 14.762], [0.005, 5.939, 16.203], [3.93, 0.027, 11.981], [5.955, 0.008, 13.367], [5.911, 1.973, 14.815], [3.952, 1.97, 16.195], [3.956, 3.93, 11.957], [5.926, 3.949, 13.39], [5.934, 5.941, 14.787], [3.951, 5.945, 16.196], [7.91, 7.909, 17.613], [1.989, 7.91, 19.013], [2.006, 1.983, 20.439], [7.913, 1.983, 21.858], [7.906, 7.902, 23.203], [1.959, 7.908, 24.564], [1.974, 2.008, 25.948], [7.914, 1.987, 27.381], [7.906, 3.963, 17.619], [1.984, 3.962, 19.007], [1.974, 5.932, 20.423], [7.89, 5.93, 21.83], [0.017, 3.968, 23.224], [1.984, 3.962, 24.544], [2.005, 5.904, 25.964], [7.891, 5.928, 27.351], [3.963, 7.879, 17.581], [5.927, 7.887, 19.043], [5.909, 1.987, 20.446], [3.957, 2.009, 21.834], [3.965, 0.02, 23.175], [5.955, 7.886, 24.593], [5.94, 1.983, 25.97], [3.958, 1.982, 27.373], [3.967, 3.992, 17.587], [5.931, 3.985, 19.038], [5.938, 5.928, 20.43], [3.979, 5.905, 21.807], [3.938, 3.94, 23.197], [5.928, 3.983, 24.57], [5.91, 5.93, 25.985], [3.979, 5.932, 27.344], [7.91, 7.909, 28.784], [1.989, 7.91, 30.184], [2.006, 1.983, 31.61], [7.913, 1.983, 33.029], [7.906, 3.963, 28.79], [1.984, 3.962, 30.178], [1.974, 5.932, 31.595], [7.89, 5.93, 33.001], [3.963, 7.879, 28.753], [5.927, 7.887, 30.215], [5.909, 1.987, 31.617], [3.957, 2.009, 33.005], [3.967, 3.992, 28.758], [5.931, 3.985, 30.21], [5.938, 5.928, 31.601], [3.979, 5.905, 32.979]]}, "superlattice_after_relaxing": {"cell_A": [[7.914, 0.0, 0.0], [0.0, 7.914, 0.0], [0.0, 0.0, 33.67]], "symbols": ["Si", "Si", "Ge", "Ge", "Ge", "Ge", "Ge", "Ge", "Ge", "Ge", "Ge", "Ge", "Ge", "Ge", "Ge", "Ge", "Ge", "Ge", "Ge", "Si", "Ge", "Ge", "Ge", "Si", "Ge", "Ge", "Ge", "Ge", "Ge", "Ge", "Ge", "Ge", "Si", "Si", "Ge", "Ge", "Ge", "Ge", "Ge", "Ge", "Ge", "Ge", "Ge", "Si", "Ge", "Ge", "Ge", "Ge", "Ge", "Ge", "Ge", "Ge", "Si", "Ge", "Ge", "Ge", "Ge", "Ge", "Ge", "Ge", "Si", "Si", "Ge", "Ge", "Ge", "Ge", "Ge", "Si", "Ge", "Ge", "Ge", "Ge", "Ge", "Ge", "Si", "Ge", "Si", "Ge", "Si", "Si", "Ge", "Ge", "Ge", "Ge", "Ge", "Ge", "Ge", "Ge", "Ge", "Ge", "Ge", "Si", "Ge", "Ge", "Si", "Ge"], "positions_A": [[0.024, 0.007, 0.744], [1.961, 0.004, 2.097], [2.003, 1.947, 3.516], [0.008, 1.975, 4.93], [7.915, 0.006, 6.354], [1.988, 0.009, 7.757], [2.003, 1.974, 9.194], [0.006, 1.948, 10.601], [7.91, 3.949, 0.717], [1.988, 3.952, 2.114], [1.978, 5.966, 3.493], [0.005, 5.939, 4.933], [0.006, 3.951, 6.348], [1.984, 3.947, 7.762], [1.98, 5.939, 9.164], [0.007, 5.966, 10.604], [3.933, 0.024, 0.716], [5.956, 0.013, 2.103], [5.911, 1.973, 3.553], [3.95, 1.97, 4.926], [3.956, 0.028, 6.323], [5.927, 0.009, 7.756], [5.913, 1.97, 9.201], [3.954, 1.974, 10.579], [3.962, 3.932, 0.686], [5.927, 3.944, 2.125], [5.936, 5.94, 3.517], [3.952, 5.944, 4.924], [3.952, 3.929, 6.317], [5.931, 3.947, 7.762], [5.937, 5.943, 9.171], [3.953, 5.94, 10.579], [0.028, 0.007, 12.007], [1.961, 0.011, 13.366], [2.001, 1.941, 14.802], [-0.004, 1.968, 16.204], [7.915, 3.95, 11.991], [1.987, 3.944, 13.397], [1.978, 5.971, 14.758], [0.005, 5.946, 16.197], [3.929, 0.028, 11.98], [5.955, 0.009, 13.361], [5.91, 1.969, 14.812], [3.958, 1.965, 16.198], [3.955, 3.928, 11.96], [5.926, 3.948, 13.392], [5.934, 5.944, 14.783], [3.95, 5.951, 16.189], [7.905, 7.916, 17.636], [1.987, 7.929, 19.028], [1.998, 1.987, 20.462], [7.909, 1.986, 21.874], [7.904, 7.896, 23.2], [1.958, 7.906, 24.562], [1.973, 2.013, 25.942], [7.913, 1.992, 27.376], [7.915, 3.955, 17.603], [1.983, 3.944, 19.008], [1.979, 5.93, 20.409], [7.889, 5.927, 21.816], [0.016, 3.974, 23.224], [1.984, 3.964, 24.539], [2.006, 5.901, 25.961], [7.89, 5.922, 27.344], [3.964, 7.941, 17.605], [5.925, 7.897, 19.061], [5.913, 1.996, 20.455], [3.959, 2.013, 21.839], [3.966, 0.018, 23.172], [5.954, 7.883, 24.592], [5.94, 1.986, 25.965], [3.958, 1.988, 27.368], [3.955, 3.932, 17.572], [5.93, 3.977, 19.017], [5.931, 5.921, 20.418], [3.978, 5.902, 21.803], [3.938, 3.942, 23.197], [5.927, 3.987, 24.567], [5.909, 5.928, 25.982], [3.98, 5.927, 27.338], [7.912, 7.907, 28.765], [1.989, 7.904, 30.162], [2.01, 1.971, 31.587], [7.922, 1.943, 32.998], [7.902, 3.964, 28.795], [1.985, 3.967, 30.18], [1.972, 5.943, 31.594], [7.89, 5.971, 33.007], [3.962, 7.876, 28.734], [5.928, 7.884, 30.185], [5.907, 1.961, 31.607], [3.952, 1.968, 32.987], [3.971, 3.996, 28.763], [5.931, 3.986, 30.228], [5.942, 5.952, 31.6], [3.982, 5.945, 32.971]]}, "run_times": ["r²SCAN+rVV10 relaxation of a strained layer in VASP, 2 runs (32 atoms): 1,491 to 2,482 s each on 16 vCPUs (AMD EPYC, Intel Xeon).", "r²SCAN and HSE06 levels of a strained layer in VASP, 2 runs (32 atoms): 3,359 to 4,076 s each on 16 vCPUs (AMD EPYC).", "r²SCAN levels of a strained layer, without and with spin–orbit coupling, in VASP, 2 runs (32 atoms): 682 to 1,149 s each on 16 vCPUs (Intel Xeon).", "r²SCAN relaxation of the superlattice in VASP (96 atoms): 1,125 s on 60 vCPUs (AMD EPYC)."]}